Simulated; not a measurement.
{"series": "Ions by the loss of F from CF₄₋ₙClₙ, in the gas", "what_changes": "the number of F ligands that Cl replaces, n", "about": "These values are gathered from the members' own records, and the series may have further members that aren't given here. A pair of members is compared in the methods that have both. The methods disagree on it if two put it in opposite orders, each by more than any stated margin, and it's otherwise too close to tell if one is within that margin. Signs are counted likewise. A percentage is null where the mean size is within the margin. Agreement between methods doesn't show that they're right.", "quantities": [{"quantity": "the threshold at 0 K of dissociative attachment, with the electron on what is lost, in eV", "methods_and_checks": ["A threshold is the least energy that an electron has to bring for the parts at rest, with no barrier or resonance calculated, and a negative one means that the step gives out energy. Single points in PySCF, in a triple-zeta basis with diffuse functions (quadruple zeta for CCSD(T)), on ωB97X-D3(BJ) structures, with a shared spin–orbit shift and, unless the value is vertical, zero-point energy. A member may never have been made. Each ion has the lowest form that any start reached. Other isomers weren't searched for, and may lie lower. Thresholds of attachment aren't checked against measurements."], "members": [{"member": "e⁻ + CF4 → CF3 + F⁻", "ωB97M-V": 2.26, "PBE0-D3(BJ)": 2.18, "r²SCAN-D4": 2.11, "B2GP-PLYP-D3(BJ)": 2.07, "CCSD(T)": 2.22}, {"member": "e⁻ + CF3Cl → CF2Cl + F⁻", "ωB97M-V": 1.96, "PBE0-D3(BJ)": 1.87, "r²SCAN-D4": 1.8, "B2GP-PLYP-D3(BJ)": 1.77, "CCSD(T)": 1.91}, {"member": "e⁻ + CF2Cl2 → CFCl2 + F⁻", "ωB97M-V": 1.61, "PBE0-D3(BJ)": 1.51, "r²SCAN-D4": 1.46, "B2GP-PLYP-D3(BJ)": 1.42, "CCSD(T)": 1.56}, {"member": "e⁻ + CFCl3 → CCl3 + F⁻", "ωB97M-V": 1.2, "PBE0-D3(BJ)": 1.1, "r²SCAN-D4": 1.06, "B2GP-PLYP-D3(BJ)": 1.02, "CCSD(T)": 1.16}], "agreement": {"margin": 0.05, "all methods": {"on_each_member's_sign": {"agree": 4, "disagree": 0}, "on_each_pair's_order": {"agree": 6, "disagree": 0}}, "PBE0-D3(BJ) against ωB97M-V": {"on_each_member's_sign": {"agree": 4, "disagree": 0}, "on_each_pair's_order": {"agree": 6, "disagree": 0}, "mean_difference": -0.0925, "mean_absolute_difference_as_percent_of_the_mean_size": 5.3, "mean_absolute_difference_in_changes_between_members_as_percent_of_their_mean_size": 2.0}, "r²SCAN-D4 against ωB97M-V": {"on_each_member's_sign": {"agree": 4, "disagree": 0}, "on_each_pair's_order": {"agree": 6, "disagree": 0}, "mean_difference": -0.15, "mean_absolute_difference_as_percent_of_the_mean_size": 8.5, "mean_absolute_difference_in_changes_between_members_as_percent_of_their_mean_size": 1.7}, "B2GP-PLYP-D3(BJ) against ωB97M-V": {"on_each_member's_sign": {"agree": 4, "disagree": 0}, "on_each_pair's_order": {"agree": 6, "disagree": 0}, "mean_difference": -0.188, "mean_absolute_difference_as_percent_of_the_mean_size": 10.7, "mean_absolute_difference_in_changes_between_members_as_percent_of_their_mean_size": 0.8}, "CCSD(T) against ωB97M-V": {"on_each_member's_sign": {"agree": 4, "disagree": 0}, "on_each_pair's_order": {"agree": 6, "disagree": 0}, "mean_difference": -0.045, "mean_absolute_difference_as_percent_of_the_mean_size": 2.6, "mean_absolute_difference_in_changes_between_members_as_percent_of_their_mean_size": 1.1}}}, {"quantity": "the threshold at 0 K of dissociative ionisation, in eV", "methods_and_checks": ["A threshold is the least energy that an electron has to bring for the parts at rest, with no barrier or resonance calculated, and a negative one means that the step gives out energy. Single points in PySCF, in a triple-zeta basis with diffuse functions (quadruple zeta for CCSD(T)), on ωB97X-D3(BJ) structures, with a shared spin–orbit shift and, unless the value is vertical, zero-point energy. A member may never have been made. Each ion has the lowest form that any start reached. Other isomers weren't searched for, and may lie lower. The check that follows covers only the members that are marked as within it. On 16 measured thresholds of dissociative ionisation (of halomethanes, three hydrides and three carbonyls), ωB97M-V is off by a mean of 0.25 eV (2.1%), which passes the limit of 3% that was set beforehand, as do its trends."], "members": [{"member": "e⁻ + CF4 → CF3⁺ + F + 2 e⁻", "note": "It's within the check.", "ωB97M-V": 14.51, "PBE0-D3(BJ)": 14.48, "r²SCAN-D4": 14.51, "B2GP-PLYP-D3(BJ)": 14.5, "CCSD(T)": 14.6}, {"member": "e⁻ + CF3Cl → CF2Cl⁺ + F + 2 e⁻", "note": "It's within the check.", "ωB97M-V": 13.67, "PBE0-D3(BJ)": 13.63, "r²SCAN-D4": 13.65, "B2GP-PLYP-D3(BJ)": 13.63, "CCSD(T)": 13.75}, {"member": "e⁻ + CF2Cl2 → CFCl2⁺ + F + 2 e⁻", "note": "It's within the check.", "ωB97M-V": 13.04, "PBE0-D3(BJ)": 12.96, "r²SCAN-D4": 12.97, "B2GP-PLYP-D3(BJ)": 12.95, "CCSD(T)": 13.11}], "agreement": {"margin": 0.05, "all methods": {"on_each_member's_sign": {"agree": 3, "disagree": 0}, "on_each_pair's_order": {"agree": 3, "disagree": 0}}, "PBE0-D3(BJ) against ωB97M-V": {"on_each_member's_sign": {"agree": 3, "disagree": 0}, "on_each_pair's_order": {"agree": 3, "disagree": 0}, "mean_difference": -0.05, "mean_absolute_difference_as_percent_of_the_mean_size": 0.4, "mean_absolute_difference_in_changes_between_members_as_percent_of_their_mean_size": 3.4}, "r²SCAN-D4 against ωB97M-V": {"on_each_member's_sign": {"agree": 3, "disagree": 0}, "on_each_pair's_order": {"agree": 3, "disagree": 0}, "mean_difference": -0.03, "mean_absolute_difference_as_percent_of_the_mean_size": 0.2, "mean_absolute_difference_in_changes_between_members_as_percent_of_their_mean_size": 4.8}, "B2GP-PLYP-D3(BJ) against ωB97M-V": {"on_each_member's_sign": {"agree": 3, "disagree": 0}, "on_each_pair's_order": {"agree": 3, "disagree": 0}, "mean_difference": -0.0467, "mean_absolute_difference_as_percent_of_the_mean_size": 0.3, "mean_absolute_difference_in_changes_between_members_as_percent_of_their_mean_size": 5.4}, "CCSD(T) against ωB97M-V": {"on_each_member's_sign": {"agree": 3, "disagree": 0}, "on_each_pair's_order": {"agree": 3, "disagree": 0}, "mean_difference": 0.08, "mean_absolute_difference_as_percent_of_the_mean_size": 0.6, "mean_absolute_difference_in_changes_between_members_as_percent_of_their_mean_size": 1.4}}}, {"quantity": "the threshold at 0 K of dissociative attachment, with the electron on what remains, in eV", "methods_and_checks": ["A threshold is the least energy that an electron has to bring for the parts at rest, with no barrier or resonance calculated, and a negative one means that the step gives out energy. Single points in PySCF, in a triple-zeta basis with diffuse functions (quadruple zeta for CCSD(T)), on ωB97X-D3(BJ) structures, with a shared spin–orbit shift and, unless the value is vertical, zero-point energy. A member may never have been made. Each ion has the lowest form that any start reached. Other isomers weren't searched for, and may lie lower. Thresholds of attachment aren't checked against measurements."], "members": [{"member": "e⁻ + CF4 → CF3⁻ + F", "ωB97M-V": 3.76, "PBE0-D3(BJ)": 3.9, "r²SCAN-D4": 3.89, "B2GP-PLYP-D3(BJ)": 3.77, "CCSD(T)": 3.8}, {"member": "e⁻ + CF3Cl → CF2Cl⁻ + F", "ωB97M-V": 3.21, "PBE0-D3(BJ)": 3.29, "r²SCAN-D4": 3.21, "B2GP-PLYP-D3(BJ)": 3.18, "CCSD(T)": 3.21}, {"member": "e⁻ + CF2Cl2 → CFCl2⁻ + F", "ωB97M-V": 2.88, "PBE0-D3(BJ)": 2.89, "r²SCAN-D4": 2.82, "B2GP-PLYP-D3(BJ)": 2.82, "CCSD(T)": 2.82}], "agreement": {"margin": 0.05, "all methods": {"on_each_member's_sign": {"agree": 3, "disagree": 0}, "on_each_pair's_order": {"agree": 3, "disagree": 0}}, "PBE0-D3(BJ) against ωB97M-V": {"on_each_member's_sign": {"agree": 3, "disagree": 0}, "on_each_pair's_order": {"agree": 3, "disagree": 0}, "mean_difference": 0.0767, "mean_absolute_difference_as_percent_of_the_mean_size": 2.3, "mean_absolute_difference_in_changes_between_members_as_percent_of_their_mean_size": 14.8}, "r²SCAN-D4 against ωB97M-V": {"on_each_member's_sign": {"agree": 3, "disagree": 0}, "on_each_pair's_order": {"agree": 3, "disagree": 0}, "mean_difference": 0.0233, "mean_absolute_difference_as_percent_of_the_mean_size": 1.9, "mean_absolute_difference_in_changes_between_members_as_percent_of_their_mean_size": 21.6}, "B2GP-PLYP-D3(BJ) against ωB97M-V": {"on_each_member's_sign": {"agree": 3, "disagree": 0}, "on_each_pair's_order": {"agree": 3, "disagree": 0}, "mean_difference": -0.0267, "mean_absolute_difference_as_percent_of_the_mean_size": 1.0, "mean_absolute_difference_in_changes_between_members_as_percent_of_their_mean_size": 8.0}, "CCSD(T) against ωB97M-V": {"on_each_member's_sign": {"agree": 3, "disagree": 0}, "on_each_pair's_order": {"agree": 3, "disagree": 0}, "mean_difference": -0.00667, "mean_absolute_difference_as_percent_of_the_mean_size": 1.0, "mean_absolute_difference_in_changes_between_members_as_percent_of_their_mean_size": 11.4}}}]}